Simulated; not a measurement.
{"formula": "TlPrTe2", "space_group": "R-3m", "property": "Seebeck coefficient against doping and temperature", "of": {"carriers": "holes"}, "method": {"name": "Boltzmann equation at a constant relaxation time, on r²SCAN's bands with spin–orbit coupling and without rVV10", "program": "VASP 6.6.1 and BoltzTraP2 26.3.1", "known_error": "In our tests on 18 doped crystals with gaps under 1 eV in r²SCAN, it missed 76 measured coefficients by 24 μV/K in the median, and nine in ten by under 100."}, "notes": ["The bands are VASP's, with its own PAW files, since our DFT code can't give spin–orbit coupling with the PAW files that we made to hold 4f in the core. So their gap without the coupling can differ from the ground state's.", "BoltzTraP2 interpolated the bands from 262 k-points that symmetry leaves distinct, and misses further points near the edges by about 1 meV.", "Each mass is that of one parabolic band with as many holes and the same conductivity or Seebeck coefficient. Those are of the holes alone, and count the undoped crystal's own among them.", "The values without an axis are for grains of all orientations side by side.", "While one sign of carrier conducts, the coefficient depends on how the relaxation time changes with energy, and not on its length. The second set of values has scattering in proportion to the density of states, which in doped crystals missed measurements by more, nearly always falling short, and sometimes had the wrong sign.", "Doping only moves the Fermi level in the static crystal's bands, which is crude at 10²¹ per cm³. Phonon drag and polarons are left out, and whether the crystal can be so doped or so heated isn't calculated.", "The remaining notes are on the crystal's structure and ground state.", "Pr is calculated as trivalent, with its 4f electrons held in the core, so their moment and levels are left out. Its PAW file is pslibrary's, regenerated with an added f projector that was set by agreement with VASP.", "Without spin–orbit coupling, a narrow gap in r²SCAN+rVV10 of a compound of Sb, Te, Hg or Tl can be too wide as well as too narrow.", "With spin–orbit coupling a gap in r²SCAN+rVV10 is usually too narrow, so it needn't be nearer the real one than the gap without.", "The ground state's values with spin–orbit coupling are our DFT code's without it, plus the changes that VASP finds in r²SCAN, since our DFT code can't add it with our PAW files that hold 4f electrons in the core."], "caution": "Some of these results are doubtful; see the notes after them.", "values": {"net_doping_per_cm3": [1e+18, 1e+19, 1e+20, 1e+21], "seebeck_coefficient_microvolt_per_K": {"300 K": [290, 119, 36, null], "600 K": [382, 198, 72, null], "900 K": [245, 250, 108, null]}, "seebeck_coefficient_with_scattering_by_density_of_states_microvolt_per_K": {"300 K": [236, 76, 9, null], "600 K": [323, 140, 23, null], "900 K": [326, 185, 41, null]}, "seebeck_coefficient_by_axis_microvolt_per_K": {"a": {"300 K": [289, 119, 37, null], "600 K": [381, 198, 74, null], "900 K": [187, 249, 111, null]}, "c": {"300 K": [290, 120, 35, null], "600 K": [384, 198, 69, null], "900 K": [383, 252, 101, null]}}, "conductivity_over_relaxation_time_1e18_per_ohm_m_s": {"300 K": [0.13, 1.2, 9.1, null], "600 K": [0.12, 1.1, 8.8, null], "900 K": [0.21, 1.0, 8.4, null]}, "conductivity_over_relaxation_time_by_axis_1e18_per_ohm_m_s": {"a": {"300 K": [0.13, 1.2, 9.0, null], "600 K": [0.12, 1.1, 8.8, null], "900 K": [0.22, 1.0, 8.4, null]}, "c": {"300 K": [0.13, 1.2, 9.2, null], "600 K": [0.12, 1.2, 8.9, null], "900 K": [0.18, 1.1, 8.3, null]}}, "undoped_seebeck_coefficient_microvolt_per_K": {"600 K": 202, "900 K": 122}, "undoped_seebeck_coefficient_with_scattering_by_density_of_states_microvolt_per_K": {"600 K": 538, "900 K": 355}, "undoped_seebeck_coefficient_by_axis_microvolt_per_K": {"a": {"600 K": 81, "900 K": 28}, "c": {"600 K": 548, "900 K": 398}}, "undoped_conductivity_over_relaxation_time_1e18_per_ohm_m_s": {"600 K": 0.011, "900 K": 0.16}, "undoped_conductivity_over_relaxation_time_by_axis_1e18_per_ohm_m_s": {"a": {"600 K": 0.012, "900 K": 0.18}, "c": {"600 K": 0.0084, "900 K": 0.12}}, "undoped_carriers_of_each_sign_per_cm3": {"600 K": 6.7e+16, "900 K": 1.1e+18}, "fermi_level_below_the_valence_band_top_eV": {"300 K": [-0.02, 0.07, 0.3, null], "600 K": [-0.1, 0.04, 0.29, null], "900 K": [-0.16, -0.01, 0.27, null]}, "conductivity_mass_in_electron_masses": {"300 K": [0.22, 0.23, 0.31, null], "600 K": [0.24, 0.25, 0.32, null], "900 K": [0.27, 0.27, 0.34, null]}, "seebeck_mass_in_electron_masses": {"300 K": [0.2, 0.21, 0.26, null], "600 K": [0.21, 0.22, 0.27, null], "900 K": [0.23, 0.24, 0.28, null]}, "highest_power_factor_over_relaxation_time_1e10_W_per_m_K2_s": {"300 K": 1.8, "600 K": 5.0, "900 K": 10}, "doping_at_that_power_factor_per_cm3": {"300 K": 8e+18, "600 K": 3e+19, "900 K": 3e+20}, "seebeck_coefficient_at_that_power_factor_microvolt_per_K": {"300 K": 136, "600 K": 125, "900 K": 72}, "with_a_coefficient_of_at_least_100_microvolt_per_K": {"highest_power_factor_over_relaxation_time_1e10_W_per_m_K2_s": {"900 K": 9.7}, "doping_at_that_power_factor_per_cm3": {"900 K": 1e+20}, "seebeck_coefficient_at_that_power_factor_microvolt_per_K": {"900 K": 101}}, "gap_of_these_bands_eV": 0.66}, "structure": {"cell": {"a": 4.561, "c": 24.214}, "sites": [["Tl", "3a", 0, 0, 0], ["Pr", "3b", 0, 0, 0.5], ["Te", "6c", 0, 0, 0.2418]], "relaxed_in": "r²SCAN+rVV10", "starting_structure": "a calculated one from the Materials Project"}, "ground_state": {"method": "r²SCAN+rVV10", "program": "our DFT code", "energy_above_hull_meV_per_atom": 0, "magnetic_order_without_4f_moments": "none"}, "notes_on_the_results": {"notes": ["The undoped crystal's own electrons and holes change the coefficient by 10 μV/K or more up to 10¹⁸ per cm³ at 900 K, and the second set's often at heavier doping and lower temperature too. Those values hang on the gap, and on giving electrons and holes the same relaxation time. r²SCAN usually makes a gap too narrow. In our DFT code and without spin–orbit coupling, HSE06 gives these bands a gap of 0.95 eV.", "The bands have a gap of 0.66 eV, against a gap of 0.77 eV without spin–orbit coupling. The 4f electrons of Pr are held in the core. That leaves out their moments, which would scatter the carriers, and their levels, which may lie in the gap and trap them.", "Within 0.3 eV of their top, the valence bands have maxima at the zone-boundary point k = (0, 0, 1.5) (one valley). Here k is in the reciprocal axes of the conventional cell. Valleys with a barrier of under 15 meV between them count as one.", "The undoped values hang on the gap, and the coefficient above all on the assumption that electrons and holes have the same relaxation time. At 600 K they hold only for a perfect crystal, since a real one's defects can outnumber so few carriers. At 300 K the gap is too wide for the sums to give them.", "A null Seebeck coefficient at one doping is where the Fermi level would lie over 0.5 eV beyond the gap, which wasn't calculated.", "The highest power factor is sought among the dopings of 10¹⁷ to 10²¹ per cm³ that give the coefficient the carriers' own sign, and leave the Fermi level within 0.5 eV of the gap. At 900 K it is still rising at one of those limits. At 900 K its coefficient is under 100 μV/K in size, so the carriers' own conduction of heat would leave a poor thermoelectric.", "The remaining notes are on the crystal's structure and ground state.", "The ground state's band edges weren't searched for again with spin–orbit coupling, so its gap with that may be too wide."]}, "run_times": {"this_property": ["VASP, r²SCAN single point, 2 runs (4 atoms): 23 s (32 k-points, light settings) and 69 s (196 k-points) on 4 vCPUs (AMD EPYC).", "VASP, r²SCAN single point with band energies (4 atoms, 196 k-points, bands at 107 k-points): 3.3 min on 4 vCPUs (AMD EPYC).", "VASP, r²SCAN+SOC single point with band energies, 3 runs (4 atoms, 196 k-points): from 7.0 min (bands at 35 k-points) to 11 min (bands at 124 k-points) on 16 vCPUs (AMD EPYC), summing to 28 min.", "BoltzTraP2, band interpolation and Boltzmann transport (4 atoms, 5 bands, 262 irreducible k-points): 4 s on 4 vCPUs (AMD EPYC).", "BoltzTraP2, band interpolation and search for valleys (4 atoms, 5 bands, 262 irreducible k-points): 3 s on 4 vCPUs (AMD EPYC).", "Together these used 7.8 vCPU-hours."]}}